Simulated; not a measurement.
{"property": "formation energy and charge levels of a defect in a 2D semiconductor or insulator", "host": "monolayer MoSe₂ (2H)", "formula": "MoSe2", "defect": "Cd on a site of Se", "symbol": "Cd_Se", "series": ["Atoms on a site of Se, in monolayer MoSe₂, with what is put in changing", "Monolayers with Cd on the site of an anion, with the host changing"], "method": "Plane-wave PAW DFT in our DFT code, on a free-standing monolayer that repeats only in its plane, with no symmetry and no vibrations. r²SCAN+rVV10 made 72 rough relaxations in a cell of 48 sites at one k-point, from different sites, remade bonds, random moves and net spins, and from the lowest neutral shapes among 120 relaxations in a learned potential. The search had no starts from the learned potential PET-MAD. In 3,051 other cases its starts gave a neutral form over 0.1 eV (4% of a typical gap) below the other first starts' in 1.0%, and such a form of another defect in 2.4%. That test covered only neutral states. r²SCAN+rVV10 relaxed the lowest few at each charge in the main cell of 108 sites at Γ, and HSE06, which has no dispersion here, relaxed the lowest few of those, and each charge's shape at the next. r²SCAN+rVV10 also tried HSE06's lowest. rev-vdW-DF2 relaxed only r²SCAN+rVV10's lowest, or failing that HSE06's. Each of these three functionals has its own lattice, which is held. Forces were brought under 0.025 eV/Å. The charges from −2 to +2 were tried. The screened hybrid is a single point on HSE06's structure. It is r²SCAN with a share of exact exchange that follows the sheet's calculated screening, from 6% at short range to 100% at long range. Spin–orbit coupling is only in the values that name it, which are single points with any moment along the normal. Each listed charge's lowest state in the main cell was tested by our DFT code's search for lower electronic states. A charged cell is corrected to a lone defect by our own form of the dielectric-slab correction (after Komsa and others, Phys. Rev. X 4, 031044), with r²SCAN+rVV10's static polarisabilities and the far atoms' potentials.", "lab_check_and_known_error": "This kind missed its lab check for levels, sites and ionisation energies, and passed it for the type of doping. The levels were measured by tunnelling in Mo and W dichalcogenides on substrates, while these sheets are free, and are themselves uncertain by 0.1 to 0.35 eV. With spin–orbit shifts added, HSE06's one-electron levels missed 21 measured depths by 0.30 eV on average (14% of the gap, against a mark of 10%), mostly by being shallower, and ordered 87% of clearly different pairs rightly. Its charge transition levels missed 12 by 0.29 eV (15%), the screened hybrid's by 0.27 (14%), and both ordered only 55% rightly. HSE06 had the measured type of doping in 24 of 26 cases, and the site, shape or spin in 10 of 14, some of them measured on thicker crystals, and two hosts' ionisation energies missed by 3% on average. Before doubtful measurements were set aside those were 25 of 29, 10 of 15 and, for three hosts, 6%. No formation energy was checked against a measurement. In r²SCAN+rVV10, and mostly in Mo and W dichalcogenides, a cell about twice as large moved formation energies and levels by 0.02 eV on average (under 1% of the mean energy or gap), though a shallow carrier's can move by 0.2. In that functional VASP repeated 49 formation energies to 0.02 eV on average (0.7% of their mean size), and 99 levels to under 0.01 eV (0.3% of the gap). In 59 cases from across this kind, a search with three times the starts found an HSE06 state that was over 0.1 eV lower (4% of a typical gap) at 10 of 195 charges, by up to 0.85 eV, though at none in a Mo or W dichalcogenide.", "definitions": "A defect counts as named while its guests stay near their sites and no other atom leaves its own by most of a bond. Other defects of the same atoms, such as swaps, weren't searched in full. Charge transition levels are thermodynamic, between the lowest shapes and spins found at each charge, and include the weakly screened energy of charging a sheet in vacuum. Of the band gaps, only the screened hybrid's and G₀W₀'s have that energy too, so a level just beyond another method's edge (a negative depth) can be inside a free sheet's gap. The screened hybrid's depths can be a few tenths of an eV too large, as its gap is mostly wider than G₀W₀'s and lacks spin–orbit coupling. A substrate or a dielectric would narrow the gap, and make donors and acceptors shallower. A carrier spreads over the cell if its mean weight on the outer half of the atoms is over 60% of that on all. A charge that is only such a carrier isn't counted, and a method that doesn't hold a charge has no value for its levels. A defect that is positive at mid-gap acts as a donor, and one that is negative as an acceptor, while a neutral one may still be a deep trap. There two charges are given where a level lies within 0.1 eV, and a neutral defect's spread carrier counts as given up. The screening length is 2π times the in-plane polarisability. One-electron levels are Kohn–Sham eigenvalues above that method's valence band, aligned by the far atoms with no charge correction. They're among the ten bands on either side of the last filled one, less those that spread over the cell. Without spin or spin–orbit coupling each holds two electrons. HSE06's solid reservoirs have r²SCAN+rVV10's cells, which are scaled to its own minimum unless they hold layers, chains or molecules. In a limit that is rich in one of the host's elements, the monolayer sets the other's, and no further compound is considered. A method in which the monolayer is unstable against its elements has no such limits. Heights count from the bent sheet, and nearest atoms are in Å from the defect's middle, with z along the normal. Moments are Hirshfeld's. A small v is a vacancy.", "notes": ["In HSE06 the level to the charge -2 lies well inside the conduction band, and isn't listed."], "host_values": {"lattice_constants_Å": {"HSE06": [3.281], "r²SCAN+rVV10": [3.304], "rev-vdW-DF2": [3.304]}, "bonds_in_HSE06_Å": {"Mo–Se": [2.51]}, "band_gap_eV": {"HSE06": 1.98, "screened hybrid": 2.44, "r²SCAN+rVV10": 1.57, "rev-vdW-DF2": 1.49, "r²SCAN+rVV10 with spin–orbit coupling": 1.46, "G₀W₀ from r²SCAN, on HSE06's structure": 2.18}, "valence_band_from_the_vacuum_eV": {"HSE06": -5.72, "screened hybrid": -5.99, "r²SCAN+rVV10": -5.58, "rev-vdW-DF2": -5.53, "r²SCAN+rVV10 with spin–orbit coupling": -5.48}, "static_screening_length_in_r²SCAN+rVV10_Å": 49.5, "carriers_trapped_by_the_perfect_sheet": {"about": "In the same cells and methods, the sheet with no defect was searched for a pair of holes or of electrons that traps itself, from joined atoms and broken bonds, and in HSE06 for a single carrier, from a few distortions. A positive depth means that they are lower trapped than in the band, and a negative one that the state is metastable. No barrier to trapping was calculated, and none of this was checked against a measurement.", "states": [{"carriers": "an electron", "structure_in_HSE06": "No bond is made or broken. The largest moment is 0.53 μB, on Mo.", "transition": "(0/-1)", "below_the_conduction_band_eV": {"HSE06": -0.29, "screened hybrid": -0.07}}]}, "formation_energy_eV_per_formula_unit": {"HSE06": -2.31, "r²SCAN+rVV10": -2.05, "rev-vdW-DF2": -1.85}}, "formation_energy_when_neutral_eV": {"from hcp Cd and solid Se (P3_121)": {"HSE06": 3.09, "r²SCAN+rVV10": 3.2, "rev-vdW-DF2": 3.13}, "on the two limits": "They are lower bounds, since a guest's own compounds with the host's elements may form first, which can raise them by several eV.", "Mo-rich, with Cd from hcp Cd": {"HSE06": 1.93, "r²SCAN+rVV10": 2.17, "rev-vdW-DF2": 2.2}, "Se-rich, with Cd from hcp Cd": {"HSE06": 3.09, "r²SCAN+rVV10": 3.2, "rev-vdW-DF2": 3.13}}, "charge_with_the_Fermi_level_at_mid_gap": {"HSE06": "0", "screened hybrid": "0", "r²SCAN+rVV10": "0", "rev-vdW-DF2": "0"}, "charges_stable_within_the_gap": {"HSE06": [1, 0, -1], "screened hybrid": [1, 0, -1]}, "charge_transition_levels": [{"transition": "(+2/+1)", "from_the_vacuum_eV": {"HSE06": -6.16, "screened hybrid": -6.16, "r²SCAN+rVV10": -6.17, "rev-vdW-DF2": -6.11, "r²SCAN+rVV10 with spin–orbit coupling": -6.16}, "above_the_valence_band_eV": {"HSE06": -0.44, "screened hybrid": -0.17, "r²SCAN+rVV10": -0.59, "rev-vdW-DF2": -0.57, "r²SCAN+rVV10 with spin–orbit coupling": -0.68}, "below_the_conduction_band_eV": {"HSE06": 2.41, "screened hybrid": 2.61, "r²SCAN+rVV10": 2.16, "rev-vdW-DF2": 2.07, "r²SCAN+rVV10 with spin–orbit coupling": 2.15}}, {"transition": "(+1/0)", "from_the_vacuum_eV": {"HSE06": -5.39, "screened hybrid": -5.36, "r²SCAN+rVV10": -5.37, "rev-vdW-DF2": -5.28, "r²SCAN+rVV10 with spin–orbit coupling": -5.36}, "above_the_valence_band_eV": {"HSE06": 0.34, "screened hybrid": 0.63, "r²SCAN+rVV10": 0.21, "rev-vdW-DF2": 0.25, "r²SCAN+rVV10 with spin–orbit coupling": 0.12}, "below_the_conduction_band_eV": {"HSE06": 1.64, "screened hybrid": 1.81, "r²SCAN+rVV10": 1.36, "rev-vdW-DF2": 1.24, "r²SCAN+rVV10 with spin–orbit coupling": 1.35}}, {"transition": "(0/-1)", "from_the_vacuum_eV": {"HSE06": -4.12, "screened hybrid": -4.19, "r²SCAN+rVV10": -4.19, "rev-vdW-DF2": -4.17, "r²SCAN+rVV10 with spin–orbit coupling": -4.18}, "above_the_valence_band_eV": {"HSE06": 1.61, "screened hybrid": 1.8, "r²SCAN+rVV10": 1.39, "rev-vdW-DF2": 1.36, "r²SCAN+rVV10 with spin–orbit coupling": 1.3}, "below_the_conduction_band_eV": {"HSE06": 0.37, "screened hybrid": 0.64, "r²SCAN+rVV10": 0.18, "rev-vdW-DF2": 0.13, "r²SCAN+rVV10 with spin–orbit coupling": 0.17}}], "agreement_of_the_methods": "HSE06, r²SCAN+rVV10 and rev-vdW-DF2 agree on the sign of the formation energy from the elements, and span 0.11 eV, or 3% of the largest. HSE06, screened hybrid, r²SCAN+rVV10 and rev-vdW-DF2 agree on its charge at mid-gap. From the vacuum, the 4 functionals' (+2/+1) levels span 0.06 eV, or 3% of HSE06's gap. From the vacuum, the 4 functionals' (+1/0) levels span 0.11 eV, or 6% of HSE06's gap. From the vacuum, the 4 functionals' (0/-1) levels span 0.07 eV, or 4% of HSE06's gap.", "states": [{"charge": 2, "method": "HSE06", "net_spin_μB": 0, "structure": "One Cd lies 0.57 Å outwards from a site of Se, with 3 Mo at 2.92 Å.", "Bader_charges_e": ["Cd +0.53"], "one_electron_levels_in_the_gap_eV": {"HSE06": ["0.90 (×2): empty, 65% on Mo, 28% on Se, 7% on Cd", "1.14: empty, 52% on Cd, 30% on Mo, 18% on Se"], "r²SCAN+rVV10 with spin–orbit coupling": ["0.39 (×4): empty", "0.71 (×2): empty"]}, "charge_correction_eV": 3.02, "nearest_atoms": ["Cd 0.00 0.00 2.19", "Mo -0.01 -1.87 -0.06", "Mo -1.62 0.93 -0.06", "Mo 1.61 0.93 -0.06", "Se -1.62 2.81 1.64", "Se 1.62 -2.80 1.64", "Se 3.24 -0.01 1.64", "Se 1.61 2.81 1.64", "Se -3.24 -0.01 1.64", "Se -1.63 -2.80 1.64", "Se -0.01 0.00 -1.71"]}, {"charge": 1, "method": "HSE06", "net_spin_μB": 1, "structure": "One Cd lies 0.47 Å outwards and 0.10 Å sideways from a site of Se, with 3 Mo at 2.88 Å.", "largest_moments_μB": ["Mo 0.69", "Mo 0.14", "Mo 0.06", "Cd 0.06"], "Bader_charges_e": ["Cd +0.48"], "one_electron_levels_in_the_gap_eV": {"HSE06": ["0.15: up, filled, 63% on Mo, 30% on Se, 7% on Cd", "1.06: up, empty, 66% on Mo, 26% on Se, 8% on Cd", "1.35: up, empty, 49% on Cd, 31% on Mo, 20% on Se", "1.22: down, empty, 65% on Mo, 26% on Se, 9% on Cd", "1.29: down, empty, 56% on Mo, 25% on Se, 19% on Cd", "1.56: down, empty, 42% on Mo, 36% on Cd, 22% on Se"], "r²SCAN+rVV10 with spin–orbit coupling": ["0.14: filled", "0.57: empty", "0.71: empty", "0.78: empty", "0.91: empty", "1.08: empty"]}, "charge_correction_eV": 0.79, "nearest_atoms": ["Cd 0.00 0.00 2.08", "Mo 0.12 -1.93 -0.05", "Mo 1.72 0.83 -0.05", "Mo -1.61 0.90 -0.12", "Se -1.56 2.75 1.62", "Se -3.18 -0.06 1.62", "Se -1.53 -2.85 1.63", "Se 1.69 2.72 1.63", "Se 1.73 -2.87 1.64", "Se 3.34 -0.09 1.64", "Se 0.07 -0.06 -1.70"]}, {"charge": 0, "method": "HSE06", "net_spin_μB": 2, "structure": "One Cd lies 0.38 Å outwards from a site of Se, with 3 Mo at 2.84 Å.", "largest_moments_μB": ["Mo 0.64", "Mo 0.64", "Mo 0.64", "Cd 0.10", "Mo -0.09", "Mo -0.09", "Mo -0.09"], "Bader_charges_e": ["Cd +0.45"], "one_electron_levels_in_the_gap_eV": {"HSE06": ["0.27 (×2): up, filled, 64% on Mo, 30% on Se, 7% on Cd", "1.54: up, empty, 49% on Cd, 30% on Mo, 21% on Se", "1.67 (×2): down, empty, 64% on Mo, 26% on Se, 10% on Cd", "1.81: down, empty, 44% on Cd, 35% on Mo, 22% on Se"], "r²SCAN+rVV10 with spin–orbit coupling": ["0.31 (×2): filled", "1.09: empty", "1.15 (×2): empty", "1.36: empty"]}, "nearest_atoms": ["Cd 0.00 0.00 2.00", "Mo 0.00 -1.93 -0.07", "Mo 1.68 0.97 -0.07", "Mo -1.67 0.97 -0.07", "Se 1.63 -2.82 1.64", "Se 3.26 0.00 1.64", "Se -1.63 2.82 1.64", "Se 1.63 2.82 1.64", "Se -3.26 0.00 1.63", "Se -1.63 -2.82 1.64", "Se 0.00 0.00 -1.66"], "next_states_found": [{"higher_by_eV": {"HSE06": 0.15}, "net_spin_μB": 0, "structure": "One Cd lies 0.41 Å outwards from a site of Se, with 3 Mo at 2.83 (×2) and 2.90 Å. Its moments are opposed (a broken-symmetry state), so this isn't a true gap between multiplets."}, {"higher_by_eV": {"HSE06": 0.35}, "net_spin_μB": 0, "structure": "One Cd lies 0.39 Å outwards and 0.12 Å sideways from a site of Se, with 3 Mo at 2.79 and 2.84 (×2) Å."}]}, {"charge": -1, "method": "HSE06", "net_spin_μB": 3, "structure": "One Cd lies 0.71 Å outwards from a site of Se, with 3 Mo at 3.07 Å.", "largest_moments_μB": ["Mo 0.76", "Mo 0.76", "Mo 0.76", "Cd 0.61", "Mo -0.12", "Mo -0.12", "Mo -0.12"], "Bader_charges_e": ["Cd +0.20"], "one_electron_levels_in_the_gap_eV": {"HSE06": ["0.51 (×2): up, filled, 68% on Mo, 28% on Se", "0.96: up, filled, 54% on Cd, 28% on Mo, 18% on Se"], "r²SCAN+rVV10 with spin–orbit coupling": ["0.58 (×2): filled", "0.84: filled"]}, "charge_correction_eV": 0.73, "nearest_atoms": ["Cd 0.00 0.00 2.31", "Mo 0.00 -1.90 -0.10", "Mo -1.64 0.95 -0.10", "Mo 1.65 0.95 -0.10", "Se 1.62 -2.80 1.61", "Se 3.23 0.00 1.61", "Se -3.23 0.00 1.61", "Se -1.62 -2.80 1.61", "Se -1.61 2.80 1.61", "Se 1.61 2.80 1.61", "Se 0.00 0.00 -1.72"], "next_states_found": [{"higher_by_eV": {"HSE06": 0.05}, "net_spin_μB": 1, "structure": "One Cd lies 0.34 Å outwards and 0.05 Å sideways from a site of Se, with 3 Mo at 2.80 and 2.83 (×2) Å. Its moments are opposed (a broken-symmetry state), so this isn't a true gap between multiplets."}]}], "lowest_neutral_shapes_of_the_search": [{"method": "r²SCAN+rVV10, roughly, in the small cell", "above_the_lowest_eV": 0.0, "net_spin_μB": 2, "structure": "One Cd lies 0.34 Å outwards from a site of Se, with 3 Mo at 2.83 Å."}, {"method": "r²SCAN+rVV10, roughly, in the small cell", "above_the_lowest_eV": 0.95, "net_spin_μB": 4, "structure": "One Cd lies 0.65 Å outwards from a site of Se, with 3 Mo at 3.03 and 3.07 (×2) Å."}], "run_times": ["r²SCAN+rVV10 single point in our DFT code (48 atoms): 16 s on 4 vCPUs (AMD EPYC).", "r²SCAN+rVV10 rough relaxations of the search, up to eight in turn, in our DFT code, 22 runs (48 atoms): 48 to 1,620 s each on 4 vCPUs (AMD EPYC 9755).", "relaxations with a learned potential, and not DFT (48 atoms): 4 s on one shared H100.", "r²SCAN+rVV10 single point in our DFT code, 7 runs (108 atoms): 37 to 207 s each on 16 vCPUs (AMD EPYC, AMD EPYC 9755).", "r²SCAN+rVV10 relaxation in our DFT code, 11 runs (108 atoms): 131 to 484 s each on 16 vCPUs (AMD EPYC 9755).", "HSE06 single point in our DFT code (108 atoms): 18 s on one H200.", "HSE06 relaxation in our DFT code, 13 runs (108 atoms): 12 to 49 s each on one H100.", "HSE06 search for a lower electronic state in our DFT code, 6 runs (108 atoms): 43 to 88 s each on one H100.", "r²SCAN+rVV10 search for a lower electronic state in our DFT code, 7 runs (108 atoms): 489 to 1,435 s each on 16 vCPUs (AMD EPYC 9755, Intel Xeon 6975P-C).", "screened hybrid single point in our DFT code (108 atoms): 23 s on one H200.", "screened hybrid single point with a search for a lower electronic state in our DFT code, 5 runs (108 atoms): 46 to 112 s each on one H100.", "rev-vdW-DF2 single point in our DFT code (108 atoms): 30 s on 16 vCPUs (AMD EPYC).", "rev-vdW-DF2 relaxation with a search for a lower electronic state in our DFT code, 5 runs (108 atoms): 133 to 482 s each on 16 vCPUs (AMD EPYC 9755).", "r²SCAN+rVV10 spin–orbit single point in our DFT code (108 atoms): 14 s on one H200.", "r²SCAN+rVV10 spin–orbit single point with a search for a lower electronic state in our DFT code, 5 runs (108 atoms): 20 to 61 s each on one H100."]}